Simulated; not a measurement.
{"formula": "AgAsOS", "space_group": "P2_1", "property": "Bader charges", "method": {"name": "r²SCAN, with Bader's analysis of the density", "program": "our DFT code", "known_error": "In our tests on over 100 crystals, our DFT code's and VASP's mean charges of an element differed by 0.01 e in the median, and by about 0.3 e at most, in perchlorates, where our DFT code's match a calculation with all the electrons."}, "notes": ["Sites are numbered by element in the order of the structure's list, and are given only where an element's atoms differ by 0.05 e or more.", "A Bader charge is not an oxidation state: in a salt it's usually smaller, and in an alloy it also counts how the atoms share the space.", "Our own script averages the atoms' charges, and gives any maximum of the density on a bond between two like atoms of a non-metal or metalloid to those atoms.", "The remaining notes are on the crystal's structure and ground state.", "r²SCAN puts Cu's and Ag's filled d levels too high, so such a compound's gap is typically 0.6 to 1.1 eV too narrow, and can close."], "values": {"mean_charges_e": {"Ag": 0.42, "As": 1.5, "O": -1.22, "S": -0.7}, "charges_of_unlike_sites_e": {"Ag1": 0.45, "Ag2": 0.38, "As1": 1.81, "As2": 1.19}, "mean_basin_volumes_Å3": {"Ag": 22.7, "As": 19.0, "O": 15.9, "S": 25.3}}, "structure": {"cell": {"a": 6.328, "b": 4.58, "c": 11.564, "beta": 98.45}, "sites": [["Ag", "2a", 0.028, 0, 0.2024], ["Ag", "2a", 0.3717, 0.6631, 0.9495], ["As", "2a", 0.1645, 0.3381, 0.4767], ["As", "2a", 0.4237, 0.051, 0.7129], ["O", "2a", 0.0827, 0.9628, 0.4762], ["O", "2a", 0.3302, 0.3524, 0.6156], ["S", "2a", 0.1303, 0.9922, 0.8013], ["S", "2a", 0.3861, 0.8477, 0.1513]], "relaxed_in": "r²SCAN", "starting_structure": "a calculated one from the Open Quantum Materials Database"}, "ground_state": {"method": "r²SCAN", "program": "our DFT code", "energy_above_hull_meV_per_atom": 46, "magnetic_order": "none"}, "run_times": {"this_property": ["Our DFT code, r²SCAN single point with Bader charges (16 atoms, 120 k-points): 18 s on 16 vCPUs (AMD EPYC)."]}}